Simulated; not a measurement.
{"formula": "YAlO3", "space_group": "Imma", "property": "lattice thermal conductivity", "of": {"temperature_K": 300}, "method": {"name": "harmonic phonons by finite displacements in r²SCAN", "program": "Our DFT code for the forces and phonopy 4.13 for the interpolation, with our own scripts for the force constants and sums", "known_error": "In our tests of r²SCAN, 11 of 136 crystals with a measured structure had an imaginary mode, and in 7 crystals whose lowest mode was at 20i to 73i cm⁻¹, VASP's lay within 9 cm⁻¹ of it."}, "notes": ["Wavevectors q are in the reciprocal axes of the conventional cell. After ≡ comes the shortest equivalent one.", "The remaining notes are on the crystal's structure and ground state.", "The gap in r²SCAN is typically 20 to 30% too narrow, by our tests."], "caution": "Some of these results are doubtful; see the notes after them.", "structure": {"cell": {"a": 5.203, "b": 7.416, "c": 5.243}, "sites": [["Y", "4e", 0, 0.25, 0.487], ["Al", "4a", 0, 0, 0], ["O", "4e", 0, 0.25, 0.9121], ["O", "8g", 0.25, 0.0483, 0.25]], "relaxed_in": "r²SCAN", "starting_structure": "a guess, made by putting other elements into another crystal's structure, and relaxing or resizing it with learned potentials"}, "values": {"conductivity_W_per_m_K": null}, "ground_state": {"method": "r²SCAN", "program": "our DFT code", "energy_above_hull_meV_per_atom": 25, "magnetic_order": "none"}, "notes_on_the_results": {"notes": ["No conductivity was calculated, since the Boltzmann equation needs every phonon to be real.", "There are imaginary modes at 1 of the 5 wavevectors that were calculated. The lowest calculated mode is 127i cm⁻¹ at the zone-boundary point q = (0, 0, 1) ≡ (0, 1, 0). It has 54% of its kinetic energy on O and 46% on Y. O moves furthest. So the crystal would distort at 0 K, unless zero-point motion prevents it. Heat can make such a structure stable, which harmonic phonons can't show.", "The remaining notes are on the crystal's structure and ground state.", "The crystal lies 25 meV per atom above another structure of this formula, one from the Materials Project in space group Pnma."]}, "run_times": {"this_property": ["Our DFT code, r²SCAN single point, 46 runs: from 7 s (10 atoms, 128 k-points) to 29 s (20 atoms, 64 k-points) on 4 vCPUs (AMD EPYC), summing to 15 min.", "Our DFT code, r²SCAN DFPT permittivity and Born charges with their ground state (10 atoms, 108 k-points, further k-points of its own for the field's response): 4 s on 16 vCPUs (AMD EPYC).", "phonopy, phonon spectrum and thermal properties from given force constants (10 atoms): 4 s on 4 vCPUs (AMD EPYC).", "phonopy, phonon density of states from given force constants (10 atoms): 3 s on 4 vCPUs (AMD EPYC).", "Together these used 62 vCPU-minutes."]}}